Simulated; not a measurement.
{"formula": "BaFeF4", "space_group": "Cmc2_1", "property": "orbital make-up of the electronic states", "method": {"name": "r²SCAN+U (U = 2.5 eV on Fe), with Löwdin's projections of the states", "program": "our DFT code", "known_error": "In our tests on eleven compounds of Cr to Ni, VASP's U, which acts on other orbitals than our DFT code's, gave the d states 1 to 9 points more of the valence edge, in one made the lowest empty state another band's, and moved the d states' centre up by up to 0.4 eV and the anion's p down by up to 0.6 in the five where those were compared, while another choice of orbitals often changes a share by 10 to 60% of itself."}, "notes": ["Our DFT code projects the states on free atoms' orbitals, made orthogonal by Löwdin's method, and our own script averages over energy, so counts and shares are approximate.", "A shell's centre is the mean energy of the middle 80% of its filled states, over all its element's atoms, and its marks are the means around their 10% and 90% points. Its count includes its share of the bonds, so a formally empty shell has one too.", "What a shell has below the lowest energy that is counted, as in the 2s bands of N, O and F, is left out, so its count can be short.", "Energies are from the valence-band top, and states are counted down to −12 eV, or −17 for Ba 5p. A shell may have gaps between its marks, so its centre is a mean and needn't be a level. Weight in a distant band can pull a mark far out, and the centre too.", "The U lowers the filled states of the shell that it acts on and raises the empty ones, so these figures depend on its size.", "The shares of the highest filled and the lowest empty state are means over any states that are degenerate with them. Those within 0.3 eV can differ, since a flatter band nearby can outweigh that state.", "The rest of the states lies in shells that aren't named, such as most elements' outer s, or in no orbital, as between the atoms. At the lowest empty state it is so large that the named shells are a poor description. Most metals' empty p shells aren't projected on, so their neighbours' counts and shares take in part of that weight.", "The empty d shell of Ba is projected on for the shares, and not for the counts.", "The d shell of Ba is wide enough to take in part of the neighbours' states, so its weight in the filled states can be too high.", "These states are calculated without spin–orbit coupling, which would split Ba 5p.", "The remaining notes are on the crystal's structure and ground state.", "In our tests on five chlorides and bromides, the gap in r²SCAN with a U was up to 1.5 eV too narrow. We have tested no fluoride, whose gap may be several eV too narrow.", "r²SCAN+U can choose the wrong magnetic order, or give one to a crystal that really has none."], "caution": "The crystal's structure or ground state is in some doubt; see the notes after the results.", "values": {"filled_shells": {"Ba 5p": {"electrons_per_atom": 5.9, "centre_eV": -11.9, "lower_mark_eV": -12.0, "upper_mark_eV": -10.7}, "Fe 3d": {"electrons_per_atom": 6.1, "centre_eV": -3.28, "lower_mark_eV": -6.3, "upper_mark_eV": -0.3}, "F 2p": {"electrons_per_atom": 5.8, "centre_eV": -4.85, "lower_mark_eV": -6.4, "upper_mark_eV": -3.5}}, "shares_within_0.3_eV_of_the_valence_band_top_percent": {"Fe 3d": 92, "F 2p": 7}, "shares_within_0.3_eV_of_the_conduction_band_bottom_percent": {"Fe 3d": 88, "F 2p": 4, "Ba 5d": 2, "the rest": 6}, "shares_of_the_highest_filled_state_percent": {"Fe 3d": 92, "F 2p": 8}, "shares_of_the_lowest_empty_state_percent": {"Fe 3d": 26, "Ba 5d": 4, "F 2p": 3, "the rest": 67}}, "structure": {"cell": {"a": 4.293, "b": 14.907, "c": 5.719}, "sites": [["Ba", "4a", 0, 0.1509, 0], ["Fe", "4a", 0, 0.4124, 0.035], ["F", "4a", 0, 0.0826, 0.5392], ["F", "4a", 0, 0.302, 0.2385], ["F", "4a", 0, 0.3248, 0.7627], ["F", "4a", 0, 0.4677, 0.3867]], "relaxed_in": "r²SCAN+U (U = 2.5 eV on Fe)", "starting_structure": "a measured one from the Crystallography Open Database"}, "ground_state": {"method": "r²SCAN+U", "program": "our DFT code", "energy_above_hull_meV_per_atom": 0, "magnetic_order": "antiferromagnetic"}, "notes_on_the_results": {"notes": ["The highest energy at which Ba 5p holds most of the states is −11.70 eV, and the next band begins 4.55 eV above that.", "The remaining notes are on the crystal's structure and ground state.", "The electrons with a U may settle in several states, and this is the lowest that a search found in this cell."]}, "run_times": {"this_property": ["Our DFT code, r²SCAN+U single point with density of states, 2 runs (24 atoms, 60 k-points, 560-point k-mesh for the density of states, spin-polarised): 3.1 to 3.4 min each on 16 vCPUs (AMD EPYC).", "Of these, the runs added for the analysis of the shells used 54 vCPU-minutes.", "Of these, the runs added for the analysis of the band edges used 50 vCPU-minutes."]}}